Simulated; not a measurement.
{"formula": "ZnScInSe3", "space_group": "P2_1/m", "property": "orbital make-up of the electronic states", "method": {"name": "r²SCAN+rVV10, with Löwdin's projections of the states", "program": "our DFT code", "known_error": "In our tests on 61 crystals, our DFT code and VASP agreed within 0.05 eV on a centre and 1 point on a share nine times in ten, but another choice of orbitals often changes a share by 10 to 60% of itself, and typically moves a centre by 0.1 eV, or by 0.3 for an early metal's d and 0.7 for a metal's p."}, "notes": ["Our DFT code projects the states on free atoms' orbitals, made orthogonal by Löwdin's method, and our own script averages over energy, so counts and shares are approximate.", "A shell's centre is the mean energy of the middle 80% of its filled states, over all its element's atoms, and its marks are the means around their 10% and 90% points. Its count includes its share of the bonds, so a formally empty shell has one too.", "In our tests against measurement (in arXiv:1505.05245 and arXiv:2007.11150), r²SCAN put the d states of Zn and Cd 1.6 to 3.2 eV too high.", "Energies are from the valence-band top, and states are counted down to −17 eV. A shell may have gaps between its marks, so its centre is a mean and needn't be a level. Weight in a distant band can pull a mark far out, and the centre too.", "The shares of the highest filled and the lowest empty state are means over any states that are degenerate with them. Those within 0.3 eV can differ, since a flatter band nearby can outweigh that state.", "The rest of the states lies in shells that aren't named, such as most elements' outer s, or in no orbital, as between the atoms. Most metals' empty p shells aren't projected on, so their neighbours' counts and shares take in part of that weight.", "The d shell of Sc is wide enough to take in part of the neighbours' states, so its weight in the filled states can be too high.", "These states are calculated without spin–orbit coupling, which would split In 5p and Se 4p."], "caution": "The crystal's structure or ground state is in some doubt; see the notes after the results.", "structure": {"cell": {"a": 7.894, "b": 3.909, "c": 10.412, "beta": 110.56}, "sites": [["Zn", "2e", 0.0724, 0.25, 0.1125], ["Sc", "2e", 0.6897, 0.25, 0.639], ["In", "2e", 0.2856, 0.25, 0.7892], ["Se", "2e", 0.0653, 0.25, 0.3425], ["Se", "2e", 0.5554, 0.25, 0.3678], ["Se", "2e", 0.7619, 0.25, 0.9283]], "relaxed_in": "r²SCAN+rVV10", "starting_structure": "a calculated one from the Open Quantum Materials Database"}, "values": {"filled_shells": {"Zn 3d": {"electrons_per_atom": 10.0, "centre_eV": -7.37, "lower_mark_eV": -7.6, "upper_mark_eV": -7.0}, "Sc 3d": {"electrons_per_atom": 1.6, "centre_eV": null, "lower_mark_eV": null, "upper_mark_eV": -1.3}, "In 5s": {"electrons_per_atom": 1.9, "centre_eV": -3.25, "lower_mark_eV": -5.6, "upper_mark_eV": -0.8}, "In 5p": {"electrons_per_atom": 1.0, "centre_eV": null, "lower_mark_eV": null, "upper_mark_eV": -1.7}, "Se 4p": {"electrons_per_atom": 4.8, "centre_eV": -2.89, "lower_mark_eV": -5.3, "upper_mark_eV": -1.3}}, "shares_within_0.3_eV_of_the_valence_band_top_percent": {"Se 4p": 59, "In 5s": 26, "In 5p": 6, "Sc 3d": 4, "Zn 3d": 1, "the rest": 5}, "shares_within_0.3_eV_of_the_conduction_band_bottom_percent": {"Sc 3d": 67, "In 5p": 18, "Se 4p": 6, "In 5s": 1, "the rest": 9}, "shares_of_the_highest_filled_state_percent": {"Se 4p": 59, "In 5s": 26, "In 5p": 8, "Sc 3d": 1, "Zn 3d": 1, "the rest": 5}, "shares_of_the_lowest_empty_state_percent": {"Sc 3d": 54, "In 5p": 30, "Se 4p": 6, "the rest": 10}}, "ground_state": {"method": "r²SCAN+rVV10", "program": "our DFT code", "energy_above_hull_meV_per_atom": 85, "magnetic_order": "none"}, "notes_on_the_results": {"notes": ["Part of Sc 3d lies far down, among the s bands, which pull its lower mark down to −9.0 eV, and can pull its centre too, which comes out at −2.92 eV, so neither is given as a value.", "Part of In 5p lies far down, among the s bands, which pull its lower mark down to −13.2 eV, and can pull its centre too, which comes out at −4.99 eV, so neither is given as a value.", "The remaining notes are on the crystal's structure and ground state.", "At its size, the gap in r²SCAN+rVV10 is typically 20 to 40% too narrow, by our tests, and can be under half the real one."]}, "run_times": {"this_property": ["Our DFT code, r²SCAN+rVV10 single point with density of states (12 atoms, 84 k-points, 672-point k-mesh for the density of states): 32 s on 16 vCPUs (AMD EPYC)."]}}